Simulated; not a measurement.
{"formula": "RbIn2AcBr6", "space_group": "R3", "property": "Bader charges", "method": {"name": "r²SCAN+rVV10, with Bader's analysis of the density", "program": "our DFT code", "known_error": "In our tests on over 100 crystals, our DFT code's and VASP's mean charges of an element differed by 0.01 e in the median, and by about 0.3 e at most, in perchlorates, where our DFT code's match a calculation with all the electrons."}, "notes": ["A Bader charge is not an oxidation state: in a salt it's usually smaller, and in an alloy it also counts how the atoms share the space.", "Our own script averages the atoms' charges, and gives any maximum of the density on a bond between two like atoms of a non-metal or metalloid to those atoms.", "The values leave out spin–orbit coupling.", "The remaining notes are on the crystal's structure and ground state.", "The gap of a halide in r²SCAN+rVV10 is typically 25 to 35% too narrow, by our tests."], "caution": "The crystal's structure or ground state is in some doubt; see the notes after the results.", "structure": {"cell": {"a": 8.52, "c": 18.429}, "sites": [["Rb", "3a", 0, 0, 0], ["In", "3a", 0, 0, 0.2426], ["In", "3a", 0, 0, 0.762], ["Ac", "3a", 0, 0, 0.5309], ["Br", "9b", 0.0481, 0.3143, 0.13], ["Br", "9b", 0.08, 0.6842, 0.3103]], "relaxed_in": "r²SCAN+rVV10", "starting_structure": "a calculated one from the Alexandria database"}, "values": {"mean_charges_e": {"Rb": 0.85, "In": 0.73, "Ac": 2.16, "Br": -0.74}, "mean_basin_volumes_Å3": {"Rb": 29.3, "In": 34.8, "Ac": 26.6, "Br": 42.4}}, "ground_state": {"method": "r²SCAN+rVV10", "program": "our DFT code", "energy_above_hull_meV_per_atom": 102, "magnetic_order": "none"}, "notes_on_the_results": {"notes": ["The remaining notes are on the crystal's structure and ground state.", "The crystal's relaxation moved far from the starting structure."]}, "run_times": {"this_property": ["Our DFT code, r²SCAN+rVV10 single point with Bader charges (10 atoms, 98 k-points): 68 s on 4 vCPUs (Intel Xeon)."]}}